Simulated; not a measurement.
{"formula": "BiAlO3", "space_group": "R3m", "property": "electronic permittivity and Born charges", "method": {"name": "HSE06 perturbation theory, with the ions held, on the structure from r²SCAN", "program": "dft", "known_error": "In our tests of HSE06 on 19 crystals without moments, the electronic permittivity was typically 2% from the measured one, and at worst 35% too low."}, "notes": ["The indices and the reflectance, at normal incidence, hold well below the gap and above the vibrations, and the polarisability is by Clausius and Mossotti's relation. A single permittivity is a mean over directions, and the single index and the reflectance follow from the mean electronic permittivity. The principal indices are listed lowest first, and the birefringence is their spread.", "Tensors have x along a and y in the plane of a and b, and a Born tensor is that of the atom at its site's listed position, with a row for each direction of the field.", "The structure's stability wasn't tested in HSE06.", "The values leave out spin–orbit coupling.", "The remaining notes are on the crystal's structure and ground state.", "A measured crystal that otherwise matches it is reported with a distortion to a lower symmetry, which the calculated one lacks.", "The measured crystal that matches it was made under high pressure, and may be only metastable at normal pressure.", "With spin–orbit coupling a gap in r²SCAN is usually too narrow, so it needn't be nearer the real one than the gap without."], "caution": "The crystal's structure or ground state is in some doubt; see the notes after the results.", "structure": {"cell": {"a": 5.375, "c": 6.728}, "sites": [["Bi", "3a", 0, 0, 0], ["Al", "3a", 0, 0, 0.4416], ["O", "9b", 0.161, 0.839, 0.2483]], "relaxed_in": "r²SCAN", "starting_structure": "a calculated one from the Open Quantum Materials Database"}, "values": {"electronic_permittivity": 5.09, "refractive_index": 2.26, "principal_refractive_indices": [2.218, 2.274, 2.274], "birefringence": 0.055, "reflectance_below_the_gap": 0.149, "electronic_polarisability_Å3_per_formula_unit": 7.72, "electronic_permittivity_tensor": [[5.17, 0, 0], [0, 5.17, 0], [0, 0, 4.92]], "born_charges_e": [{"site": "Bi", "mean": 4.74, "tensor": [[4.82, 0, 0], [0, 4.82, 0], [0, 0, 4.58]]}, {"site": "Al", "mean": 3.05, "tensor": [[3.06, 0, 0], [0, 3.06, 0], [0, 0, 3.02]]}, {"site": "O", "mean": -2.59, "tensor": [[-2.66, 0.05, -0.28], [0.05, -2.59, 0.16], [-0.13, 0.08, -2.53]]}]}, "ground_state": {"method": "r²SCAN", "program": "dft", "energy_above_hull_meV_per_atom": 57, "magnetic_order": "none"}, "notes_on_the_results": {"notes": ["The remaining notes are on the crystal's structure and ground state.", "The crystal's relaxation began in space group Cm with 5 atoms in the primitive cell, and ended within 0.03 Å of the higher symmetry of space group R3m.", "Another structure of this formula, one built by analogy with a form of BiGaO₃, in space group Pcca, lies 10 meV per atom below the crystal.", "Without spin–orbit coupling, a wide gap in r²SCAN of an oxide of Bi is typically within about 10% of the measured edge of absorption."]}, "run_times": {"this_property": ["HSE06 single point (5 atoms, 48 k-points): 6 s on 16 vCPUs (AMD EPYC).", "HSE06 DFPT permittivity and Born charges with their ground state (5 atoms, 48 k-points, further k-points of its own for the field's response): 22 s on 16 vCPUs (AMD EPYC).", "Together these used 7.5 vCPU-minutes."]}}